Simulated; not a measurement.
{"formula": "CsAuI3", "space_group": "I4/mmm", "property": "relaxed structure and ground state", "method": {"name": "PBE", "program": "dft", "in_general": "The crystal is relaxed with density functional theory in a plane-wave PAW code, using PBE, a GGA functional, with spin. DFT starts from a learned potential's guess (PET-MAD or PET-OMat) where that lies near the starting structure, and from the starting structure too where the guess goes far. A few collinear magnetic orders are tried wherever a moment survives, and the relaxation keeps the starting symmetry unless such an order lowers it. All this is at 0 K, for perfectly ordered crystals, without zero-point energy, spin–orbit coupling, a Hubbard U or long-range dispersion forces.", "caveats": ["Spin–orbit coupling, which is left out, may narrow this gap. In our tests on 207 iodides, pooled over methods from PBE and r²SCAN to hybrids and G₀W₀, it took 0.2 eV off the gap in the median, and up to 0.5."]}, "structure": {"cell": {"a": 8.463, "c": 12.511}, "sites": [["Cs", "4d", 0, 0.5, 0.25], ["Au", "2a", 0, 0, 0], ["Au", "2b", 0, 0, 0.5], ["I", "4e", 0, 0, 0.2095], ["I", "8h", 0.2743, 0.2743, 0]], "relaxed_in": "PBE", "starting_structure": "a measured one from the Crystallography Open Database", "before_relaxation": {"space_group": "I4/mmm", "cell": {"a": 8.284, "c": 12.092}, "sites": [["Cs", "4d", 0, 0.5, 0.25], ["Au", "2a", 0, 0, 0], ["Au", "2b", 0, 0, 0.5], ["I", "4e", 0, 0, 0.2139], ["I", "8h", 0.2742, 0.2742, 0]]}}, "values": {"volume_Å3_per_atom": 44.81, "density_g_per_cm3": 5.27, "formation_energy_eV_per_atom": -0.732, "band_gap_eV": 0.78, "least_direct_gap_eV": 0.78, "magnetic_order": "none"}, "measured": ["Measured at 297 K: a = 8.284 Å and c = 12.092 Å (Matsushita et al., Acta Crystallographica C, 1997; COD 2006239). The relaxed volume is 8.0% larger. In the measured cell, the relaxed fractional coordinates put every atom within 0.06 Å of its measured place."], "notes_on_the_results": {"notes": ["Relaxed CsAuI₃: space group I4/mmm, 10 atoms in the primitive cell, 44.81 Å³ per atom, 5.27 g/cm³", "Neighbours: Cs has 12 I (4 at 4.26 and 8 at 4.34 Å) [CsI₁₂ cuboctahedron]. Au1 has 6 I (2 at 2.62 and 4 at 3.28 Å, the nearest two 180° apart). Au2 has 6 I (4 at 2.70 and 2 at 3.63 Å) [AuI₄ square]. I1 has 2 Au at 2.62 and 3.63 Å (180° apart) and 4 Cs at 4.26 Å. I2 has 2 Au at 2.70 and 3.28 Å (180° apart) and 4 Cs at 4.34 Å.", "Formation energy: −0.732 eV per atom, from bcc Cs (space group Im-3m), fcc Au (space group Fm-3m) and solid I₂ (space group Cmce).", "Magnetism: no moments survive from a start with parallel spins.", "Band gap (PBE): 0.78 eV, direct, at a point near k = (0.48, 0, 0.13). The valence bands are as high at Γ, to within 0.01 eV. Spin–orbit coupling, which is left out, may narrow this gap. In our tests on 207 iodides, pooled over methods from PBE and r²SCAN to hybrids and G₀W₀, it took 0.2 eV off the gap in the median, and up to 0.5. Here k is in the reciprocal axes of the conventional cell."]}, "run_times": {"this_calculation": ["PBE single point, 2 runs (10 atoms): 15 s (3×3×3 k-mesh, spin-polarised) and 24 s (128 k-points) on 4 vCPUs (Intel Xeon).", "PBE relaxation, 2 runs (10 atoms): 28 s (5×5×5 k-mesh, 2 steps) and 37 s (75 k-points, 6 steps) on 4 vCPUs (Intel Xeon).", "PBE single point with band energies, 2 runs (10 atoms, 75 k-points): 37 s (bands at 31 k-points) and 48 s (bands at 50 k-points) on 4 vCPUs (Intel Xeon).", "Together these used 13 vCPU-minutes."]}}